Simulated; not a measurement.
{"formula": "Na11Li5Ba14N6", "space_group": "F-43m", "property": "electric field gradients and quadrupole couplings", "method": {"name": "r²SCAN", "program": "dft", "known_error": "These runs use's own PAW data, which differ from the ground state's."}, "notes": ["The gradients are for atoms at rest. Vzz is the tensor's principal value of largest size. A coupling is the size of eQVzz/h, for the isotope's tabulated quadrupole moment Q (Stone, IAEA, INDC(NDS)-0833, 2021). A site's number counts its element's sites in the structure's order."], "caution": "Some of these results are doubtful; see the notes after them.", "structure": {"cell": {"a": 17.846}, "sites": [["Na", "4a", 0, 0, 0], ["Na", "16e", 0.1723, 0.1723, 0.1723], ["Na", "24g", 0.5093, 0.25, 0.25], ["Li", "4b", 0.5, 0.5, 0.5], ["Li", "16e", 0.8175, 0.8175, 0.8175], ["Ba", "16e", 0.3981, 0.3981, 0.3981], ["Ba", "16e", 0.6024, 0.6024, 0.6024], ["Ba", "24f", 0.2162, 0, 0], ["N", "24f", 0.354, 0, 0]], "relaxed_in": "r²SCAN", "starting_structure": "a calculated one from the Materials Project"}, "values": {"sites": {"Na1": {"Vzz_1e21_V_per_m2": 0.0}, "Na2": {"Vzz_1e21_V_per_m2": 0.03}, "Na3": {"Vzz_1e21_V_per_m2": 1.0, "asymmetry": 0.01, "Vzz_axis": "along ⟨110⟩", "isotope": "23Na", "quadrupole_coupling_size_MHz": 2.5, "highest_NQR_line_MHz": 1.25}, "Li1": {"Vzz_1e21_V_per_m2": 0.0}, "Li2": {"Vzz_1e21_V_per_m2": -0.02}, "Ba1": {"Vzz_1e21_V_per_m2": -4.23, "asymmetry": 0.0, "isotope": "137Ba", "quadrupole_coupling_size_MHz": 24.2, "highest_NQR_line_MHz": 12.1}, "Ba2": {"Vzz_1e21_V_per_m2": -6.62, "asymmetry": 0.0, "isotope": "137Ba", "quadrupole_coupling_size_MHz": 37.8, "highest_NQR_line_MHz": 18.9}, "Ba3": {"Vzz_1e21_V_per_m2": -18.8, "asymmetry": 0.03, "isotope": "137Ba", "quadrupole_coupling_size_MHz": 107, "highest_NQR_line_MHz": 53.5}, "N": {"Vzz_1e21_V_per_m2": -0.63, "asymmetry": 0.06, "isotope": "14N", "quadrupole_coupling_size_MHz": 0.312, "highest_NQR_line_MHz": 0.238}}}, "ground_state": {"method": "r²SCAN", "program": "dft", "energy_above_hull_meV_per_atom": 31, "magnetic_order": "none"}, "notes_on_the_results": {"notes": ["At Na2, a coarser mesh of k-points changes the gradient by 105%.", "At Li2, Ba1, Ba2, Ba3 and N, a coarser mesh of k-points may change the gradient by up to a quarter, or by 0.04 × 10²¹ V/m² where it is small.", "At Na2 the asymmetry comes out as 0.00, with Vzz along ⟨111⟩, and 23Na's coupling and highest NQR line as 0.074 and 0.037 MHz. Only Vzz is given as a value, and it shows only that the gradient is near zero, since in a metal so small a one may be mostly the k-mesh's noise.", "At Li2 the asymmetry comes out as 0.00, and 7Li's coupling and highest NQR line as 0.02 and 0.01 MHz. Only Vzz is given as a value, and it shows only that the gradient is near zero, since in a metal so small a one may be mostly the k-mesh's noise.", "The remaining notes are on the crystal's structure and ground state.", "The crystal's relaxation moved far from the starting structure."]}, "run_times": {"this_property": ["r²SCAN single point with electric field gradients (36 atoms, 4×4×4 k-mesh): 80 s on 4 vCPUs (Intel Xeon).", "r²SCAN single point with electric field gradients on a coarser k-mesh as a check (36 atoms, 3×3×3 k-mesh): 52 s on 4 vCPUs (Intel Xeon).", "Together these used 8.8 vCPU-minutes."]}}